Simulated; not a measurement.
{"formula": "LaTiIr", "space_group": "P4/nmm", "property": "plasma frequency and Fermi velocity", "method": {"name": "r²SCAN", "program": "The DFT code and BoltzTraP2 26.3.1", "known_error": "In our tests on 28 metals, its plasma frequencies missed the measured ones by 13% in the median and were mostly too high, most of all in the magnets Fe and FeSn, at 1.7 and 2.6 times the measured."}, "notes": ["BoltzTraP2 interpolated the bands from 360 irreducible k-points. The sums over the Fermi surface are at 300 K, without spin–orbit coupling. The plasma frequency is Drude's, unscreened. All electrons are taken to have one mean free path λ, which isn't calculated. Correlations that make electrons heavier are left out."], "structure": {"origin_choice": 2, "cell": {"a": 4.482, "c": 6.667}, "sites": [["La", "2c", 0.25, 0.25, 0.3661], ["Ti", "2a", 0.75, 0.25, 0], ["Ir", "2c", 0.25, 0.25, 0.8108]], "relaxed_in": "r²SCAN", "starting_structure": "a calculated one from the Alexandria database"}, "values": {"plasma_frequency_eV": 4.31, "rms_fermi_velocity_1e5_m_per_s": 3.51, "resistivity_times_mean_free_path_1e-16_ohm_m2": 10.0, "lowest_plasma_frequency_eV": 4.1, "highest_plasma_frequency_eV": 4.69, "resistivity_times_mean_free_path_along_best_axis_1e-16_ohm_m2": 8.56, "resistivity_times_mean_free_path_along_worst_axis_1e-16_ohm_m2": 10.9}, "ground_state": {"method": "r²SCAN", "program": "dft", "energy_above_hull_meV_per_atom": 15, "magnetic_order": "none"}, "notes_on_the_results": {"notes": ["The plasma frequency is 4.10 eV in the ab plane and 4.69 along c, with a root mean square of 4.31. On their own k-mesh, these sums have 1.29 states per eV and atom at the Fermi level.", "The resistivity times λ is 10.9 × 10⁻¹⁶ Ω m² in the ab plane and 8.56 along c, with a harmonic mean of 10.0."]}, "run_times": {"this_property": ["r²SCAN single point with band energies, 2 runs (6 atoms, 360 k-points): 15 s (bands at 160 k-points) and 16 s (bands at 72 k-points) on 4 vCPUs (AMD EPYC).", "r²SCAN single point with band energies, 3 runs (6 atoms, 360 k-points): from 10 s (bands at 360 k-points) to 11 s (bands at 320 k-points) on 16 vCPUs (AMD EPYC), summing to 31 s.", "BoltzTraP2, band interpolation and Boltzmann transport, 3 runs (6 atoms, 6 bands): from 3 s (160 irreducible k-points) to 5 s (360 irreducible k-points) on 4 vCPUs (Intel Xeon), summing to 12 s.", "Together these used 11 vCPU-minutes."]}}